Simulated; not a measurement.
{"formula": "Rb4LuSbCl12", "space_group": "P4/mmm", "property": "Mössbauer parameters", "of": {"nucleus": "121Sb"}, "method": {"name": "r²SCAN+rVV10", "program": "dft", "known_error": "In our tests its isomer shifts missed 16 measured ones by 0.5 mm/s on average, and its quadrupole couplings missed 83 measured ones of various elements, three of them Sb's, by 10% in the median."}, "notes": ["The parameters are for atoms at rest. Velocities are for the γ ray of 37.13 keV. The coupling is eQVzz, for the ground level's tabulated quadrupole moment Q of −543 mb (Stone, IAEA, INDC(NDS)-0833, 2021).", "The isomer shift is against InSb, from the density at the nucleus by a straight line that is fitted to the measured shifts of 16 sites. In our tests that line put InSb itself at +0.47 mm/s, and not at zero. How well it ranks similar crystals hasn't been tested.", "Spin–orbit coupling is left out, which can move the gradients at and beside Lu and Sb. In our tests it moved some heavy elements' by next to nothing, and Bi's in Bi₂Se₃ by over half.", "The remaining notes are on the crystal's structure and ground state.", "The gap of a halide in r²SCAN+rVV10 is typically 25 to 35% too narrow, by our tests."], "values": {"sites": {"Sb": {"isomer_shift_mm_per_s": 4.49, "quadrupole_coupling_mm_per_s": 0.72, "Vzz_1e21_V_per_m2": -1.65, "asymmetry": 0, "Vzz_axis": "along c (towards a neighbouring Cl)"}}}, "structure": {"cell": {"a": 7.188, "c": 9.896}, "sites": [["Rb", "4i", 0, 0.5, 0.2262], ["Lu", "1a", 0, 0, 0], ["Sb", "1d", 0.5, 0.5, 0.5], ["Cl", "2g", 0, 0, 0.2605], ["Cl", "2h", 0.5, 0.5, 0.2591], ["Cl", "4j", 0.252, 0.252, 0], ["Cl", "4k", 0.2642, 0.2642, 0.5]], "relaxed_in": "r²SCAN+rVV10", "starting_structure": "a guess, made by putting other elements into another crystal's structure, and relaxing or resizing it with learned potentials"}, "ground_state": {"method": "r²SCAN+rVV10", "program": "dft", "energy_above_hull_meV_per_atom": 0, "magnetic_order": "none"}, "notes_on_the_results": {"notes": ["By Löwdin's projections, Sb's valence shell holds 1.28 s and 2.20 p electrons, of which the p orbital along the axis of Vzz holds 0.74 electrons, and the two across it 0.73 each on average. These counts move charge from anions to cations, so they compare only between sites with like neighbours, and to about 0.03 electron. In our tests an imbalance of under 0.2 electron followed the gradient poorly. In a few test crystals an s electron was worth about −19 mm/s of shift, and a p electron +1."]}, "run_times": {"this_property": ["r²SCAN+rVV10 single point with electric field gradients (18 atoms, 72 k-points): 58 s on 4 vCPUs (Intel Xeon).", "r²SCAN+rVV10 single point (18 atoms, 72 k-points): 64 s on 4 vCPUs (Intel Xeon).", "Together these used 8.1 vCPU-minutes."]}}